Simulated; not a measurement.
{"formula": "Rb5SbO5", "space_group": "C2", "property": "band gap under pressure", "method": {"name": "r²SCAN, from cells of slightly less and more volume with the shape and atoms relaxed, at 0 K", "program": "dft", "known_error": "In our tests of r²SCAN on nine mostly stiff crystals without moments, the gap's dE/d ln V was on average 1.0 eV from the measured one and its dE/dP 7 meV per GPa, though a soft crystal's error per GPa can be many times that."}, "notes": ["The slopes leave out spin–orbit coupling, which can change them.", "The remaining notes are on the crystal's structure and ground state.", "The gap in r²SCAN is typically 20 to 30% too narrow, by our tests."], "caution": "The crystal's structure or ground state is in some doubt; see the notes after the results.", "values": {"gap_slope_with_pressure_meV_per_GPa": 196, "gap_slope_with_log_volume_eV": -5.6, "least_direct_gap_slope_with_log_volume_eV": -5.55, "hydrostatic_bulk_modulus_GPa": 28.5}, "structure": {"cell": {"a": 11.802, "b": 5.932, "c": 7.21, "beta": 110.4}, "sites": [["Rb", "2a", 0, 0, 0], ["Rb", "4c", 0.161, 0.4294, 0.3258], ["Rb", "4c", 0.194, 0.4113, 0.8076], ["Sb", "2b", 0, 0.9385, 0.5], ["O", "2b", 0, 0.2632, 0.5], ["O", "4c", 0.1253, 0.8862, 0.3772], ["O", "4c", 0.1264, 0.8669, 0.7634]], "relaxed_in": "r²SCAN", "starting_structure": "a calculated one from the Open Quantum Materials Database"}, "ground_state": {"method": "r²SCAN", "program": "dft", "energy_above_hull_meV_per_atom": 56, "band_gap_eV": 1.79, "band_gap_with_spin_orbit_eV": 1.8, "magnetic_order": "none"}, "notes_on_the_results": {"notes": ["With 2% less and more volume (steps of 0.02 in ln V), and the shape and atoms relaxed, the pressure changes by +0.61 and −0.53 GPa, which is a bulk modulus of 28.5 GPa. Each 1% of volume changes a by 0.22%, b by 0.34% and c by 0.42%, and the angles too.", "The r²SCAN gap changes by +114 meV when squeezed and by −110 meV when stretched, so dE/d ln V is −5.60 eV and dE/dP is 196.4 meV per GPa.", "The least direct gap changes by +113 meV when squeezed and by −109 meV when stretched, so its dE/d ln V is −5.55 eV and its dE/dP is 194.6 meV per GPa.", "The remaining notes are on the crystal's structure and ground state.", "The crystal lies 56 meV per atom above another structure of this formula, one built by analogy with a form of Na₅TaO₅, in space group C2/c."]}, "run_times": {"this_property": ["r²SCAN relaxation in a fixed cell, 9 runs (11 atoms, 200 k-points): from 6 s (1 step) to 44 s (5 steps) on 16 vCPUs, summing to 4.2 min.", "r²SCAN single point with band energies, 3 runs (11 atoms, 48 k-points): from 21 s (bands at 45 k-points) to 23 s (bands at 60 k-points) on 4 vCPUs (Intel Xeon), summing to 65 s.", "Together these used 71 vCPU-minutes."]}}